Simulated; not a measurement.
{"formula": "Pd2PtGe2", "space_group": "Cmc2_1", "property": "orbital make-up of the electronic states", "method": {"name": "r²SCAN, with Löwdin's projections of the states", "program": "our DFT code", "known_error": "In our tests on 61 crystals, our DFT code and VASP agreed within 0.05 eV on a centre and 1 point on a share nine times in ten, but another choice of orbitals often changes a share by 10 to 60% of itself, and typically moves a centre by 0.1 eV, or by 0.3 for an early metal's d and 0.7 for a metal's p."}, "notes": ["Our DFT code projects the states on free atoms' orbitals, made orthogonal by Löwdin's method, and our own script averages over energy, so counts and shares are approximate.", "A shell's centre is the mean energy of the middle 80% of its filled states, over all its element's atoms, and its marks are the means around their 10% and 90% points. Its count includes its share of the bonds, so a formally empty shell has one too.", "Energies are from the Fermi level, and states are counted down to −12 eV, or −17 for Ge 4s and Ge 4p. A shell may have gaps between its marks, so its centre is a mean and needn't be a level. Weight in a distant band can pull a mark far out, and the centre too.", "Densities of states are of both spins, and are converged to about 5%, except beside narrow peaks and in dips. Those at the Fermi level are averaged over about 0.1 eV, so beside a steep edge they take in its tail.", "The rest of the states lies in shells that aren't named, such as most elements' outer s, or in no orbital, as between the atoms. Most metals' empty p shells aren't projected on, so their neighbours' counts and shares take in part of that weight.", "These states are calculated without spin–orbit coupling, which would split Pt 5d."], "structure": {"cell": {"a": 3.773, "b": 13.887, "c": 6.098}, "sites": [["Pd", "4a", 0, 0.0362, 0], ["Pd", "4a", 0, 0.1581, 0.3664], ["Pt", "4a", 0, 0.353, 0.2277], ["Ge", "4a", 0, 0.2161, 0.9531], ["Ge", "4a", 0, 0.4596, 0.7879]], "relaxed_in": "r²SCAN", "starting_structure": "a calculated one from the Alexandria database"}, "values": {"filled_shells": {"Pd 4d": {"electrons_per_atom": 9.3, "centre_eV": -3.55, "lower_mark_eV": -5.7, "upper_mark_eV": -1.7}, "Pt 5d": {"electrons_per_atom": 9.0, "centre_eV": -3.56, "lower_mark_eV": -5.6, "upper_mark_eV": -1.6}, "Ge 4s": {"electrons_per_atom": 1.4, "centre_eV": -9.31, "lower_mark_eV": -11.0, "upper_mark_eV": -2.7}, "Ge 4p": {"electrons_per_atom": 2.7, "centre_eV": -4.17, "lower_mark_eV": -6.8, "upper_mark_eV": -0.7}}, "states_at_the_fermi_level_per_eV_per_atom": 0.3, "mean_states_per_eV_per_atom_in_ranges_from_the_fermi_level": {"−1.5 to 0 eV": 0.48, "−0.3 to 0 eV": 0.36, "0 to 0.3 eV": 0.28, "0 to 1.5 eV": 0.29}, "shares_at_the_fermi_level_percent": {"Ge 4p": 44, "Pd 4d": 23, "Pt 5d": 16, "Ge 4s": 8, "the rest": 9}, "states_at_the_fermi_level_per_eV_per_atom_of_its_element": {"Pd 4d": 0.17, "Pt 5d": 0.25, "Ge 4s": 0.058, "Ge 4p": 0.33}}, "ground_state": {"method": "r²SCAN", "program": "our DFT code", "energy_above_hull_meV_per_atom": 94, "magnetic_order": "none"}, "notes_on_the_results": {"notes": ["Within 1.5 eV of the Fermi level the density of states, per eV and atom and averaged over about 0.1 eV, is highest (0.62) at −1.30 eV. Within 1.5 eV of the Fermi level it is lowest (0.24) at +1.30 eV."]}, "run_times": {"this_property": ["Our DFT code, r²SCAN single point with density of states (10 atoms, 600 k-points, 3,564-point k-mesh for the density of states): 69 s on 16 vCPUs (AMD EPYC)."]}}